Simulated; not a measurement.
{"material": "amorphous Zn₆₈Ge₁₉In₁₃ oxide", "family": "amorphous oxide semiconductors", "design": {"base": "Zn", "second": "Ge", "second_percent": 19, "third": "In", "third_percent": 13, "fourth": null, "fourth_percent": 0}, "nominal_atomic_percent": {"Ge": 8.43, "In": 5.76, "O": 55.65, "Zn": 30.16}, "method": "One cell of this glass, which learned potentials quenched from the melt and DFT then relaxed. One cell's values scatter about the glass's. Springs kept the hot anions from pairing. So fast a quench leaves more disorder than a real glass has, and the composition may really crystallise or unmix. VASP then calculated the cells in r²SCAN+rVV10 at one k-point, without spin. A cell counts as relaxed if no force is over 0.15 eV/Å. A learned potential proposes how the ions follow a strain or a field, and directions in which it slides are pinned. That can leave one cell's modulus a fifth too high. The moduli are Voigt's averages, an upper bound. Neighbours are counted within 1.32 times the cation's usual distance to its three nearest anions, and their means are over the cations. The mean bond length averages each kind of bond's median. The formation energy is from the elements' crystals and molecules, whose runs had their own cutoff and k-meshes, with no correction. The electrons' responses are plain r²SCAN's. ε∞ is from our DFT code, by perturbation theory on a 3×3×3 mesh, with the cells as VASP had relaxed them. The ions' part of κ is VASP's, with Born charges from a finite field at one k-point. The spectrum is VASP's, of independent electrons on a 3×3×3 mesh, with the empty bands raised by HSE06's shift. Tauc's line is fitted where α is 30,000 to 200,000 per cm, and no gap is given where it ends well below the cells' lowest transitions. The index is at 633 nm, from our DFT code's ε∞, with that spectrum's dispersion.", "check_against_measurements": {"summary": "Against measurements on dense films and bulk glasses of oxides and oxynitrides, this method's mean error, and its root-mean-square error in a change, were: density 1% low and 5% (45 cases); Young's modulus 18% low and 21% (29 cases); index 1% high and 3% (34 cases); dielectric constant κ 3% low and 37% (76 cases); Tauc gap 13% low and 23% (31 cases, and 1 with no value). Over amorphous materials of all sorts, they were 1% high and 2% for 50 bond lengths, and 1% high and 13% for 53 coordination numbers. No formation energy or thermal conductivity was compared. Those cases had ε∞ from VASP's finite field at one k-point, so the index and κ with our DFT code's ε∞ haven't been compared with measurements.", "properties": {"density": {"bar": "met", "least_change_taken_as_resolved": "12%"}, "Young's modulus": {"bar": "missed, with an error in a change of 21% (23% among films), against a bar of 11% and 64% for predicting no change", "least_change_taken_as_resolved": "26%"}, "refractive index": {"bar": "missed, with an error in a change of 4.1% among films, against a bar of 3.5% and 19% for predicting no change", "least_change_taken_as_resolved": "7%"}, "dielectric constant κ": {"bar": "missed, with an error in a change of 37% (45% among films), against a bar of 15% and 90% for predicting no change", "least_change_taken_as_resolved": "57%"}, "mean bond length": {"bar": "missed, with an error in a change of 2.7% among films, against a bar of 2% and 22% for predicting no change", "least_change_taken_as_resolved": "4%"}, "mean coordination number": {"bar": "missed, with an error in a change of 13% (15% among films), against a bar of 10% and 69% for predicting no change", "least_change_taken_as_resolved": "17%"}}}, "atoms_in_the_cell": {"Ge": 9, "In": 6, "O": 58, "Zn": 31}, "density_g_per_cm3": 5.531, "youngs_modulus_gpa": 96.134, "mean_coordination": 4.522, "mean_bond_length_angstrom": 1.98, "formation_energy_ev_per_atom": -1.623, "static_dielectric_constant": 12.188, "refractive_index": 2.042, "bulk_modulus_gpa": 96.875, "shear_modulus_gpa": 36.016, "electronic_dielectric_constant": 3.975, "hse06_gap_between_levels_at_gamma_ev": 2.562, "failures": [], "structure_from_the_learned_potential": {"cubic_cell_side_angstrom": 11.004, "positions_angstrom": {"Ge": [[8.233, 0.172, 6.631], [2.217, 0.226, 6.236], [4.736, 7.688, 5.012], [3.416, 3.266, 1.63], [8.707, 8.912, 9.364], [6.197, 7.072, 0.563], [10.968, 4.391, 5.535], [9.581, 7.257, 4.544], [5.102, 1.319, 10.489]], "In": [[5.676, 4.753, 3.388], [0.341, 8.471, 7.16], [9.866, 2.93, 8.579], [8.415, 5.611, 9.243], [5.753, 2.185, 5.574], [2.767, 10.25, 9.49]], "O": [[0.438, 7.407, 4.066], [10.423, 3.047, 4.547], [7.559, 0.215, 2.342], [5.639, 7.954, 6.516], [6.189, 6.263, 2.144], [1.415, 10.832, 10.966], [8.073, 9.802, 7.873], [9.552, 7.298, 9.632], [1.168, 6.594, 6.929], [7.713, 7.029, 4.755], [8.873, 9.904, 10.836], [10.696, 10.305, 2.629], [5.127, 10.599, 0.138], [0.989, 10.015, 5.841], [4.17, 3.137, 6.432], [1.865, 8.474, 8.806], [4.013, 4.656, 0.746], [4.598, 2.001, 1.113], [0.448, 8.16, 0.974], [1.754, 0.443, 7.932], [9.709, 1.075, 7.426], [4.223, 6.077, 8.455], [6.988, 8.162, 9.521], [2.484, 9.869, 3.107], [6.894, 1.263, 10.354], [9.651, 8.39, 5.903], [7.645, 6.399, 7.453], [10.446, 9.406, 8.8], [2.518, 3.935, 8.916], [9.587, 4.185, 10.377], [4.336, 9.375, 8.376], [10.032, 2.079, 1.757], [4.488, 6.055, 4.516], [6.906, 1.327, 7.093], [1.63, 1.646, 5.387], [9.216, 7.675, 2.816], [9.696, 5.57, 5.265], [4.604, 7.463, 10.925], [0.259, 1.909, 9.703], [8.095, 3.82, 8.059], [3.712, 1.119, 9.455], [3.886, 10.942, 5.84], [1.717, 2.885, 1.496], [6.806, 5.706, 10.578], [3.925, 3.47, 3.313], [1.537, 4.705, 4.783], [9.042, 0.483, 5.02], [6.991, 8.503, 1.225], [1.4, 5.99, 10.148], [10.559, 4.924, 1.875], [5.358, 8.881, 3.841], [3.128, 8.031, 5.68], [6.961, 10.137, 5.753], [0.09, 3.972, 7.231], [6.793, 3.883, 4.901], [5.371, 3.15, 9.569], [5.458, 0.986, 3.879], [6.974, 3.512, 1.758]], "Zn": [[6.978, 2.4, 8.736], [6.793, 10.427, 3.902], [7.134, 10.485, 0.547], [9.696, 9.111, 1.423], [5.339, 9.095, 9.99], [3.271, 7.655, 7.676], [0.504, 7.782, 10.091], [1.388, 5.262, 8.238], [7.712, 5.21, 5.935], [5.94, 6.896, 8.25], [0.224, 3.334, 2.801], [2.126, 2.154, 8.927], [4.271, 4.054, 8.143], [0.478, 1.4, 0.621], [8.866, 3.598, 1.201], [0.29, 4.846, 0.102], [5.898, 4.102, 0.189], [3.39, 5.947, 10.34], [10.666, 1.377, 5.569], [5.315, 9.974, 6.848], [9.375, 0.652, 2.974], [7.684, 8.227, 6.443], [6.322, 1.774, 2.289], [7.13, 7.753, 3.044], [4.044, 10.563, 3.799], [10.981, 6.762, 2.197], [2.846, 3.27, 5.056], [1.975, 6.588, 5.087], [1.532, 9.757, 1.507], [10.884, 0.197, 8.883], [0.811, 9.417, 3.994]]}}, "structure_relaxed_by_dft": {"cubic_cell_side_angstrom": 10.886, "positions_angstrom": {"Ge": [[8.159, 0.055, 6.623], [2.101, 0.28, 6.113], [4.618, 7.656, 4.893], [3.349, 3.167, 1.654], [8.727, 8.701, 9.265], [6.332, 7.087, 0.271], [10.804, 4.833, 5.983], [9.563, 7.459, 4.364], [4.613, 1.105, 10.456]], "In": [[5.441, 4.861, 3.009], [0.524, 8.373, 6.866], [9.64, 2.746, 8.706], [8.597, 5.402, 9.051], [5.862, 2.397, 5.455], [2.667, 10.029, 9.156]], "O": [[0.56, 7.528, 3.936], [10.024, 3.335, 5.318], [7.57, 0.244, 2.315], [5.525, 7.438, 6.399], [6.536, 6.187, 1.836], [1.29, 10.543, 10.705], [7.936, 9.587, 7.87], [9.476, 7.128, 9.821], [0.922, 6.274, 6.669], [7.671, 7.183, 4.537], [9.05, 9.897, 10.606], [10.774, 10.637, 2.395], [4.107, 10.234, 0.026], [1.025, 9.906, 5.527], [4.283, 3.267, 6.318], [1.951, 8.112, 8.531], [4.144, 4.602, 0.947], [4.432, 1.776, 1.234], [0.88, 8.098, 0.928], [1.49, 0.298, 7.771], [9.511, 0.941, 7.546], [4.117, 5.752, 8.454], [6.985, 8.075, 9.584], [2.653, 10.009, 2.882], [6.334, 0.612, 10.168], [9.565, 8.428, 5.841], [7.69, 6.182, 7.293], [10.413, 9.071, 8.581], [2.089, 3.572, 7.98], [9.582, 4.116, 10.455], [4.421, 9.319, 8.16], [9.971, 2.349, 2.218], [4.148, 6.209, 3.992], [6.651, 1.124, 7.004], [1.497, 1.712, 5.304], [9.263, 7.963, 2.642], [9.64, 5.737, 4.948], [4.623, 7.413, 10.773], [0.065, 1.757, 9.924], [7.761, 3.486, 8.394], [3.451, 1.138, 9.15], [3.804, 0.096, 5.778], [1.739, 2.875, 1.065], [6.693, 5.62, 10.093], [3.775, 3.4, 3.343], [1.335, 4.588, 4.753], [8.933, 0.577, 5.06], [6.756, 8.629, 1.157], [1.526, 5.699, 10.213], [10.52, 4.98, 2.032], [5.261, 8.895, 3.813], [3.023, 7.888, 5.675], [6.932, 9.884, 5.697], [10.321, 4.536, 7.74], [6.674, 4.077, 4.547], [5.108, 2.887, 9.651], [5.58, 1.049, 3.905], [6.906, 3.456, 1.621]], "Zn": [[6.649, 2.023, 8.757], [6.783, 10.273, 3.852], [7.338, 10.367, 0.56], [10.13, 9.223, 1.249], [5.34, 9.131, 9.851], [3.617, 7.515, 7.578], [0.609, 7.54, 9.959], [1.335, 5.266, 8.342], [7.715, 5.352, 5.484], [5.94, 6.183, 8.095], [10.716, 3.685, 3.478], [1.742, 2.024, 8.947], [4.01, 3.726, 8.167], [0.484, 1.218, 1.064], [8.839, 3.747, 1.361], [0.513, 4.369, 0.358], [5.962, 4.044, 0.031], [3.459, 5.94, 10.401], [10.468, 1.548, 5.804], [5.331, 10.279, 6.807], [9.292, 0.771, 3.13], [7.518, 8.054, 6.404], [6.321, 1.781, 2.268], [7.158, 7.788, 2.818], [4.09, 10.658, 3.8], [0.16, 6.77, 2.089], [2.742, 3.287, 5.195], [2.068, 6.424, 4.747], [2.409, 9.578, 1.101], [10.657, 10.815, 9.318], [0.978, 9.512, 3.626]]}}, "run_times": ["r²SCAN response to a field in our DFT code, 4 runs (99 to 104 atoms): 26 to 34 s each on one H100."]}